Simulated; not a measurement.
{"formula": "C20H15NO3", "space_group": "P-1", "property": "Bader charges", "method": {"name": "r²SCAN+rVV10, with Bader's analysis of the density", "program": "our DFT code", "known_error": "In our tests on over 100 crystals, our DFT code's and VASP's mean charges of an element differed by 0.01 e in the median, and by about 0.3 e at most, in perchlorates, where our DFT code's match a calculation with all the electrons."}, "notes": ["Sites are numbered by element in the order of the structure's list, and are given only where an element's atoms differ by 0.05 e or more.", "A Bader charge is not an oxidation state: in a salt it's usually smaller, and in an alloy it also counts how the atoms share the space.", "Our own script averages the atoms' charges, and gives any maximum of the density on a bond between two like atoms of a non-metal or metalloid to those atoms.", "The remaining notes are on the crystal's structure and ground state.", "In a crystal of molecules, the gap in r²SCAN+rVV10 was typically 35 to 45% narrower than by G₀W₀ in our tests."], "values": {"mean_charges_e": {"C": 0.15, "H": 0.14, "O": -1.24, "N": -1.33}, "charges_of_unlike_sites_e": {"C1": -0.03, "C2": -0.03, "C3": -0.03, "C4": -0.03, "C5": -0.04, "C6": 0.62, "C7": -0.04, "C8": -0.03, "C9": -0.03, "C10": 0.55, "C11": 0.0, "C12": -0.03, "C13": 0.54, "C14": -0.03, "C15": 0.0, "C16": -0.03, "C17": 1.64, "C18": -0.03, "C19": -0.03, "C20": -0.03, "H1": 0.08, "H2": 0.07, "H3": 0.05, "H4": 0.05, "H5": 0.05, "H6": 0.07, "H7": 0.07, "H8": 0.1, "H9": 0.07, "H10": 0.06, "H11": 0.04, "H12": 0.63, "H13": 0.08, "H14": 0.06, "H15": 0.66}, "mean_basin_volumes_Å3": {"C": 10.1, "H": 5.9, "O": 17.1, "N": 14.0}}, "structure": {"cell": {"a": 6.837, "b": 9.074, "c": 12.739, "alpha": 73.58, "beta": 76.69, "gamma": 78.61}, "sites": [["C", "2i", 0.0408, 0.1793, 0.3244], ["C", "2i", 0.0373, 0.7443, 0.501], ["C", "2i", 0.0858, 0.8165, 0.5732], ["C", "2i", 0.1402, 0.3228, 0.4674], ["C", "2i", 0.1869, 0.4764, 0.8339], ["C", "2i", 0.2196, 0.2461, 0.2935], ["C", "2i", 0.1903, 0.4152, 0.7426], ["C", "2i", 0.2015, 0.381, 0.9371], ["C", "2i", 0.2075, 0.2585, 0.7566], ["C", "2i", 0.2207, 0.2179, 0.9545], ["C", "2i", 0.2232, 0.1556, 0.8623], ["C", "2i", 0.2441, -0.005, 0.8804], ["C", "2i", 0.2582, 0.9715, 0.0732], ["C", "2i", 0.2683, 0.3175, 0.3665], ["C", "2i", 0.2611, 0.8995, 0.9857], ["C", "2i", 0.2804, 0.8755, 0.1802], ["C", "2i", 0.2702, 0.893, 0.5429], ["C", "2i", 0.2847, 0.7352, 0.0091], ["C", "2i", 0.3009, 0.7177, 0.1992], ["C", "2i", 0.3034, 0.6462, 0.1134], ["H", "2i", 0.0002, 0.1223, 0.27], ["H", "2i", 0.1352, 0.743, 0.4214], ["H", "2i", 0.1798, 0.3799, 0.5221], ["H", "2i", 0.1713, 0.6012, 0.8208], ["H", "2i", 0.1761, 0.4947, 0.6624], ["H", "2i", 0.1987, 0.4271, 1.0073], ["H", "2i", 0.2087, 0.2087, 0.6884], ["H", "2i", 0.251, 0.9445, 0.8116], ["H", "2i", 0.2837, 0.929, 0.2458], ["H", "2i", 0.2919, 0.6827, 0.9415], ["H", "2i", 0.3194, 0.6451, 0.2809], ["H", "2i", 0.2956, 0.1973, 0.1472], ["H", "2i", 0.3235, 0.5206, 0.131], ["H", "2i", 0.4086, 0.3675, 0.3421], ["H", "2i", 0.4989, 0.9473, 0.4286], ["O", "2i", 0.3148, 0.9576, 0.6057], ["O", "2i", 0.3486, 0.2448, 0.1972], ["O", "2i", 0.3816, 0.8865, 0.4448], ["N", "2i", 0.2385, 0.1264, 0.0561]], "relaxed_in": "r²SCAN+rVV10", "starting_structure": "a measured one from the Crystallography Open Database"}, "ground_state": {"method": "r²SCAN+rVV10", "program": "our DFT code", "energy_above_hull_meV_per_atom": 175, "magnetic_order": "none"}, "notes_on_the_results": {"notes": ["The basins leave out 3% of the cell, where the density is under 0.001 electrons per bohr³.", "The remaining notes are on the crystal's structure and ground state.", "Its volume ends 7% smaller than in the measured structure from which it began. The calculation leaves out thermal and zero-point expansion."]}, "run_times": {"this_property": ["Our DFT code, r²SCAN+rVV10 single point with Bader charges (78 atoms, 64 k-points): 35 s on 16 vCPUs (AMD EPYC)."]}}